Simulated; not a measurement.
{"formula": "W3Te2Se4", "space_group": "P-6m2", "property": "relaxed structure and formation energy", "method": {"name": "r²SCAN+rVV10", "program": "our DFT code", "known_error": "On layered crystals in our tests, it missed measured formation enthalpies by 0.08 eV per atom and volumes by 1.9% on average. Its competing phases and elements may have used any of our builds. Put on one zero, their energies agreed within 0.13 meV per atom in nine of ten, but about one magnetic run in fifty ended in another state."}, "notes": ["A learned potential took the relaxation's first steps, and DFT finished it. No distortion of lower symmetry was looked for, except any that an order of spins or orbitals brings, so the crystal may be unstable against one.", "The values with spin–orbit coupling rest on a further run, with no atom moved. All the others leave it out. In our tests on six compounds, our DFT code and VASP differed by 0.01 eV per atom on average in the coupling's effect on the formation energy.", "The hull is built from a list of measured and predicted phases of these elements, in the same method. Most of those were relaxed by a learned potential and then loosely by DFT, which in a few left the potential's cell as it was.", "In our tests the cohesive energies of 22 transition metals missed by 0.4 eV per atom on average, and a compound carries its elements' errors in proportion.", "A label such as W1 counts that element's sites, in the structure's order.", "The formation energy is relative to bcc W, trigonal Te and trigonal Se.", "Without spin–orbit coupling, a narrow gap in r²SCAN+rVV10 of a compound of Sb, Te, Hg or Tl can be too wide as well as too narrow.", "With spin–orbit coupling a gap in r²SCAN+rVV10 is usually too narrow, so it needn't be nearer the real one than the gap without."], "caution": "Some of these results are doubtful; see the notes after them.", "structure": {"cell": {"a": 3.373, "c": 20.91}, "sites": [["W", "1a", 0, 0, 0], ["W", "2h", "1/3", "2/3", 0.3295], ["Te", "2h", "1/3", "2/3", 0.0893], ["Se", "2g", 0, 0, 0.251], ["Se", "2g", 0, 0, 0.4079]], "relaxed_in": "r²SCAN+rVV10", "before_relaxation": {"source": "a calculated one from the Alexandria database", "space_group": "P-6m2", "cell": {"a": 3.395, "c": 22.292}, "sites": [["W", "1a", 0, 0, 0], ["W", "2h", "1/3", "2/3", 0.3287], ["Te", "2h", "1/3", "2/3", 0.0845], ["Se", "2g", 0, 0, 0.2544], ["Se", "2g", 0, 0, 0.4029]]}}, "values": {"formation_energy_eV_per_atom": -0.398, "energy_above_hull_meV_per_atom": 50, "cohesive_energy_eV_per_atom": 4.95, "band_gap_eV": 0.81, "gap_is_direct": true, "least_direct_gap_eV": 0.81, "density_g_per_cm3": 9.05, "volume_Å3_per_atom": 22.89, "magnetic_order": "none", "formation_energy_with_spin_orbit_eV_per_atom": -0.371, "band_gap_with_spin_orbit_eV": 0.57, "least_direct_gap_with_spin_orbit_eV": 0.57, "dimensions_of_bonding": 2, "is_polar": false, "nearest_neighbours_Å": {"W–Se": 2.55, "W–Te": 2.7}, "neighbours": {"W1": "6 Te at 2.70 Å and 6 W at 3.37 Å [WTe₆ trigonal prism]", "W2": "6 Se at 2.55 Å and 6 W at 3.37 Å [WSe₆ trigonal prism]", "Te": "3 W at 2.70 Å", "Se1": "3 W at 2.55 Å", "Se2": "3 W at 2.55 Å"}, "lowest_mixture_of_other_formulas": [{"formula": "WSe2", "space_group": "P6_3/mmc", "share_of_atoms": 0.667, "formation_energy_eV_per_atom": -0.614, "structure_is_from": "the Materials Project"}, {"formula": "WTe2", "space_group": "Pmn2_1", "share_of_atoms": 0.333, "formation_energy_eV_per_atom": -0.115, "structure_is_from": "the Materials Project"}], "energy_above_that_mixture_meV_per_atom": 50}, "notes_on_the_results": {"notes": ["In a separate calculation of its elastic constants at 0 K, a strain lowered the structure's energy, so it came out mechanically unstable. These values are for it undistorted.", "Through its 6 Te, W1 shares edges with 6 W. Through its 6 Se, W2 shares edges with 6 W.", "The strongest bonds, judged by their lengths, form layers, and the shortest contact between those is Se–Se at 3.85 Å.", "Another structure of this formula, one from the Materials Project in space group P3m1, lies 18 meV per atom above the crystal.", "No moments survive from a start with parallel spins.", "The band gap is direct, at H. The conduction bands are as low at K, to within 0.01 eV."]}, "run_times": {"relaxation_and_ground_state": ["The learned potential PET-MAD, first guess at the structure, which DFT may not use (9 atoms): 10 s on 4 vCPUs (AMD EPYC).", "Our DFT code, r²SCAN+rVV10 single point, 2 runs (9 atoms): 7 s (36 k-points) and 16 s (49 k-points, spin-polarised) on 4 vCPUs (AMD EPYC).", "Our DFT code, r²SCAN+rVV10 relaxation, 2 runs (9 atoms): 23 s (49 k-points, 7 steps) and 28 s (98 k-points, 5 steps) on 4 vCPUs (AMD EPYC).", "Our DFT code, r²SCAN+rVV10 relaxation (9 atoms, 242 k-points, 2 steps): 12 s on 16 vCPUs (AMD EPYC).", "Our DFT code, r²SCAN+rVV10 single point with band energies, 2 runs (9 atoms, 98 k-points): 13 s (bands at 6 k-points) and 21 s (bands at 39 k-points) on 4 vCPUs (AMD EPYC).", "Our DFT code, r²SCAN+rVV10+SOC single point with band energies, 2 runs (9 atoms, 36 k-points): 11 s (bands at 11 k-points) and 12 s (with a search for the band edges over many further k-points) on 16 vCPUs (AMD EPYC).", "Together these used 17 vCPU-minutes."]}}